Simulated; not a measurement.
{"formula": "AlTaO4", "space_group": "I4_1md", "property": "band gap", "method": {"name": "HSE06, without phonons or spin–orbit coupling, but for the values that name the coupling", "program": "dft"}, "notes": ["The change that spin–orbit coupling makes to the gap is from HSE06 made self-consistent with it."], "structure": {"cell": {"a": 6.468, "c": 5.914}, "sites": [["Al", "4a", 0, 0, 0], ["Ta", "4a", 0, 0, 0.4895], ["O", "8b", 0, 0.1941, 0.7623], ["O", "8b", 0, 0.1997, 0.2486]], "relaxed_in": "r²SCAN", "starting_structure": "a calculated one from the Alexandria database"}, "values": {"band_gap_eV": 4.31, "gap_type": "direct", "valence_top_at": "Γ", "conduction_bottom_at": "Γ", "least_direct_gap_eV": 4.31, "band_gap_with_spin_orbit_eV": 4.29, "least_direct_gap_with_spin_orbit_eV": 4.29}, "ground_state": {"method": "r²SCAN", "program": "dft", "energy_above_hull_meV_per_atom": 42, "band_gap_eV": 3.22, "band_gap_with_spin_orbit_eV": 3.19, "magnetic_order": "none"}, "notes_on_the_results": {"notes": ["The remaining notes are on the crystal's structure and ground state.", "The crystal lies 42 meV per atom above another structure of this formula, a measured one (COD 9004254) in space group Pbcn."], "on_the_method": {"known_error": "In our tests on 35 oxides of early transition metals to which it gave over 4 eV, HSE06's gap was always wider than the measured one, mostly an edge of absorption, by 1.0 eV on average."}}, "run_times": {"this_property": ["HSE06 single point with band energies (12 atoms, 45 k-points, bands at 1 k-point): 20 s on 16 vCPUs (AMD EPYC).", "HSE06 single point (12 atoms, 3×3×3 k-mesh): 7 s on 16 vCPUs (AMD EPYC).", "HSE06+SOC single point (12 atoms, 3×3×3 k-mesh): 25 s on 16 vCPUs (AMD EPYC).", "Together these used 14 vCPU-minutes."]}}